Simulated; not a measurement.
{"formula": "Mg3In3Ga2", "space_group": "C2/m", "property": "Bader charges", "method": {"name": "r²SCAN, with Bader's analysis of the density", "program": "our DFT code", "known_error": "In our tests on over 100 crystals, our DFT code's and VASP's mean charges of an element differed by 0.01 e in the median, and by about 0.3 e at most, in perchlorates, where our DFT code's match a calculation with all the electrons."}, "notes": ["Sites are numbered by element in the order of the structure's list, and are given only where an element's atoms differ by 0.05 e or more.", "A Bader charge is not an oxidation state: in a salt it's usually smaller, and in an alloy it also counts how the atoms share the space.", "Our own script averages the atoms' charges, and gives any maximum of the density on a bond between two like atoms of a non-metal or metalloid to those atoms.", "Electrons between the atoms, as in an electride, count as an atom's unless the density has a maximum there.", "The remaining notes are on the crystal's structure and ground state.", "The crystal's structure is within 0.1 Å of space group Immm."], "structure": {"cell": {"a": 17.858, "b": 4.41, "c": 4.526, "beta": 104.32}, "sites": [["Mg", "2a", 0, 0, 0], ["Mg", "4i", 0.1344, 0, 0.634], ["In", "2d", 0, 0.5, 0.5], ["In", "4i", 0.3692, 0, 0.8705], ["Ga", "4i", 0.2487, 0, 0.2497]], "relaxed_in": "r²SCAN", "starting_structure": "a calculated one from the Alexandria database"}, "values": {"mean_charges_e": {"Mg": 1.43, "In": -0.99, "Ga": -0.66}, "charges_of_unlike_sites_e": {"Mg1": 1.37, "Mg2": 1.46, "In1": -1.34, "In2": -0.81}, "mean_basin_volumes_Å3": {"Mg": 8.1, "In": 33.0, "Ga": 24.6}}, "ground_state": {"method": "r²SCAN", "program": "our DFT code", "energy_above_hull_meV_per_atom": 81, "magnetic_order": "none"}, "run_times": {"this_property": ["Our DFT code, r²SCAN single point with Bader charges (8 atoms, 512 k-points): 10 s on 16 vCPUs (AMD EPYC)."]}}